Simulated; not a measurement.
{"formula": "Ag4TiS4", "space_group": "I-42m", "property": "second-order optical susceptibility", "method": {"name": "r²SCAN perturbation theory to third order, for the electrons at low frequency with the ions held", "program": "The DFT code, with our own scripts for the figures over directions", "known_error": "In our tests on CdTe, ZnGeP₂, GaAs and ZnO, whose gaps in r²SCAN are under 1.5 eV, the largest entries were 1.2, 1.2, 1.35 and 3.2 times those measured with infrared light (ZnO's by Zu et al., arXiv:2304.14532), and a smaller entry was far rougher."}, "notes": ["The response has local fields but no excitons, and keeps r²SCAN's own gap, which is about 1.4 eV on its k-mesh, though a mesh can miss the band edges.", "d is half of χ⁽²⁾, in Voigt's notation with x, y and z along a, b and c. Symmetry, and Kleinman's at low frequency, gives the entries that aren't listed, and all change sign in the inverted crystal.", "A powder's d is Kurtz and Perry's root mean square over orientations, which ignores phase matching. The largest d is a size, without its sign.", "Miller's ratio is the powder's d over the cube of the mean linear susceptibility.", "The remaining notes are on the crystal's structure and ground state.", "r²SCAN puts Cu's and Ag's filled d levels too high, so such a compound's gap is typically 0.6 to 1.1 eV too narrow, and can close."], "caution": "Some of these results are doubtful; see the notes after them.", "values": {"powder_d_pm_per_V": 42.6, "largest_d_with_pump_and_harmonic_polarised_alike_pm_per_V": 58.2, "light_polarised_for_that_d": "at θ = 55° from z and φ = 45° from x", "d_pm_per_V": {"d14": 50.4}, "refractive_indices_for_light_polarised": {"across c": 2.696, "along c": 2.588}, "miller_ratio_pm_per_V": 0.19}, "structure": {"cell": {"a": 6.045, "c": 10.713}, "sites": [["Ag", "4c", 0, 0.5, 0], ["Ag", "4e", 0, 0, 0.2984], ["Ti", "2a", 0, 0, 0], ["S", "8i", 0.2179, 0.2179, 0.1268]], "relaxed_in": "r²SCAN", "starting_structure": "a calculated one, made by putting other elements into a structure from the Materials Project or the Crystallography Open Database and relaxing it with the learned potential PET-OMat"}, "ground_state": {"method": "r²SCAN", "program": "dft", "energy_above_hull_meV_per_atom": 7, "magnetic_order": "none"}, "notes_on_the_results": {"notes": ["A vibration at Γ is imaginary, at 21i cm⁻¹, so in r²SCAN the crystal would distort, unless zero-point motion or heat holds it. The values are for the structure as it stands."]}, "run_times": {"this_property": ["r²SCAN DFPT Raman tensors and χ⁽²⁾ with their ground state (9 atoms, 4×4×4 k-mesh, further k-points of its own for the field's response): 52 s on 16 vCPUs (AMD EPYC)."]}}